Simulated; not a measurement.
{"formula": "YPt3", "space_group": "Pm-3m", "property": "Bader charges", "method": {"name": "r²SCAN, with Bader's analysis of the density", "program": "our DFT code", "known_error": "In our tests on over 100 crystals, our DFT code's and VASP's mean charges of an element differed by 0.01 e in the median, and by about 0.3 e at most, in perchlorates, where our DFT code's match a calculation with all the electrons."}, "notes": ["A Bader charge is not an oxidation state: in a salt it's usually smaller, and in an alloy it also counts how the atoms share the space.", "Our own script averages the atoms' charges, and gives any maximum of the density on a bond between two like atoms of a non-metal or metalloid to those atoms.", "Electrons between the atoms, as in an electride, count as an atom's unless the density has a maximum there.", "The values leave out spin–orbit coupling."], "structure": {"cell": {"a": 4.096}, "sites": [["Y", "1a", 0, 0, 0], ["Pt", "3c", 0, 0.5, 0.5]], "relaxed_in": "r²SCAN", "starting_structure": "a measured one from the Crystallography Open Database"}, "values": {"mean_charges_e": {"Y": 1.8, "Pt": -0.6}, "mean_basin_volumes_Å3": {"Y": 12.1, "Pt": 18.9}}, "ground_state": {"method": "r²SCAN", "program": "our DFT code", "energy_above_hull_meV_per_atom": 0, "magnetic_order": "none"}, "run_times": {"this_property": ["Our DFT code, r²SCAN single point with Bader charges (4 atoms, 3,456 k-points): 7 s on 4 vCPUs (AMD EPYC)."]}}